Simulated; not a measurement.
{"material": "Hf0.5Zr0.5O2 with Co on 3.12% of the cation sites and compensating vacancies on 1.56% of the O sites, stress-free", "wanted": "its permittivity, stiffness and piezoelectric constants", "series": ["Hf0.5Zr0.5O2 with 1 X on cation sites and 1 anion vacancy, in a cell of 32 formula units, stress-free: the element X changes", "Fluorite oxides with 1 Co on cation sites and 1 anion vacancy, in a cell of 32 formula units, stress-free: the host changes", "Hf0.5Zr0.5O2 with n Co on cation sites and n anion vacancies, in a cell of 32 formula units, stress-free: the number n changes"], "method": "Plane-wave PAW DFT in our DFT code, at 0 K, in a neutral periodic cell of 32 formula units, Zr16Hf15CoO63, with a smooth cutoff centred at 570 eV (510 in HSE06). Structures were searched with the learned potential PET-MAD, and relaxed on the forces of r²SCAN+rVV10. The cations are in one fixed quasi-random arrangement. Vacancies and guest anions are on the lowest sites that a search of each stress-free phase found. The search for the tetragonal phase leans against forms in which Hf and Zr lose their eighth bond, so such a form can lie lower. The cell's edges are relaxed and its angles held, but for the monoclinic one. The moments of Co start high and parallel, and there is no Hubbard U. Values in r²SCAN, PBEsol, LDA and HSE06 are each relaxed again in that functional, on its own lattice. Gaps are between the last filled and the first empty level on four k-points that include Γ, after a search for lower electronic states. Optical permittivities and Born charges are by perturbation theory, on k-points that our DFT code refines. The ions' harmonic response, the stiffness and the Berry phases are by finite differences on the k-point (¼, ¼, ¼), and in HSE06 on those four points.", "definitions": "Permittivities are relative and at fixed strain, stiffnesses are at fixed field, and piezoelectric constants are the proper ones. All are those of one domain, with no part from moving walls, hopping defects or a change of phase. Axes 1, 2 and 3 are x, y and z, which lie along or near each cell's a, b and c. In the polar phase a is the long axis, and c points along the polarisation as counted from the fluorite structure. The tetragonal phase has a cell like the fluorite's, and its fourfold axis is that of its largest shift, which is usually a. d33f is along c, with the plane across it clamped. A mean is a third of the trace. The effective polar frequency is that at which one vibration with all the Born charges' strength would give the ions' part of the permittivity. The shifts are means along axis 3, for a field or a strain along it, and linearity is tested only there. Coordinations are Hoppe's effective ones.", "known_errors": ["Mean errors of r²SCAN+rVV10 against measurements at room temperature, with marks that were set beforehand: monoclinic and polar fluorites' static permittivity, 17% on 4 values (mark 25%); bulk yttria-stabilised zirconia's static permittivity, 21% on 4 values (mark 20%) and 44% on 1 change with doping, which misses; doped tetragonal and cubic films' static permittivity, 41% on 6 values (mark 25%), which misses; yttria-stabilised zirconia's optical permittivity, 9% on 1 value (mark 10%).", "For HfO2 and its alloys alone, the sizes were off by these amounts: static permittivity −31 to +145% (8 values).", "For ZrO2 and its alloys alone, the sizes were off by these amounts: static permittivity −11 to +27% (6 values); optical permittivity +9% (1 value).", "Laboratories differ by up to about half on these permittivities. Stiffnesses, piezoelectric constants, strained films and uncompensated vacancies weren't checked against measurements.", "Against denser k-meshes, in one or two doped cells, the semilocal permittivities, stiffnesses and e33 moved by 0.2% at most, and the shears' e by under 2%, but the one k-point splits tetragonal HfO2's two equal principal values by up to 6%.", "In 16 polar cells VASP, along our DFT code's patterns of shifts, differed on average by 2.9% in the ions' part of ε33, 3.7% in e33 and 0.6% in C33.", "In 3 doped hafnias, the standard deviation between two or three quasi-random arrangements was 0 to 2% in the monoclinic phase's mean static permittivity, 1 to 5% in the polar one's, 18 to 39% in the tetragonal one's and 7 to 43% in e33.", "In 5 doped zirconias, the standard deviation between two or three quasi-random arrangements was 0 to 1% in the monoclinic phase's mean static permittivity, 1 to 10% in the polar one's, 2 to 7% in the tetragonal one's and 3 to 32% in e33."], "doubts": ["Some of these results are doubtful; see the notes after them."], "phases": {"polar orthorhombic (Pca2₁)": {"mean_static_permittivity": {"r²SCAN+rVV10": 22.9, "r²SCAN": 23.6, "PBEsol": 24.3, "LDA": 23.0, "HSE06": 22.7}, "static_permittivity_11_22_33": {"r²SCAN+rVV10": [20.0, 24.2, 24.6], "r²SCAN": [20.5, 25.2, 25.2], "PBEsol": [21.3, 26.2, 25.4], "LDA": [20.2, 24.7, 24.1], "HSE06": [19.6, 24.0, 24.3]}, "mean_optical_permittivity": {"r²SCAN+rVV10": 4.89, "r²SCAN": 4.86, "PBEsol": 5.35, "LDA": 5.37, "HSE06": 4.52}, "e33_C_per_m2": {"r²SCAN+rVV10": -1.38, "r²SCAN": -1.24, "PBEsol": -1.36, "LDA": -1.57, "HSE06": -1.2}, "e31_C_per_m2": {"r²SCAN+rVV10": -1.45, "r²SCAN": -1.73, "PBEsol": -1.48, "LDA": -1.17, "HSE06": -1.79}, "e32_C_per_m2": {"r²SCAN+rVV10": -1.65, "r²SCAN": -1.65, "PBEsol": -1.62, "LDA": -1.6, "HSE06": -1.57}, "e15_C_per_m2": {"r²SCAN+rVV10": -0.23, "r²SCAN": -0.28, "PBEsol": -0.23, "LDA": -0.17, "HSE06": -0.3}, "e24_C_per_m2": {"r²SCAN+rVV10": 0.66, "r²SCAN": 0.65, "PBEsol": 0.69, "LDA": 0.72, "HSE06": 0.56}, "d33_pm_per_V": {"r²SCAN+rVV10": -2.0, "r²SCAN": -1.4, "PBEsol": -2.0, "LDA": -2.8, "HSE06": -1.3}, "d31_pm_per_V": {"r²SCAN+rVV10": -2.2, "r²SCAN": -3.6, "PBEsol": -2.5, "LDA": -1.0, "HSE06": -4.0}, "d32_pm_per_V": {"r²SCAN+rVV10": -2.8, "r²SCAN": -2.6, "PBEsol": -2.8, "LDA": -2.8, "HSE06": -2.2}, "d15_pm_per_V": {"r²SCAN+rVV10": -2.7, "r²SCAN": -3.6, "PBEsol": -3.0, "LDA": -2.0, "HSE06": -3.9}, "d24_pm_per_V": {"r²SCAN+rVV10": 7.7, "r²SCAN": 7.8, "PBEsol": 8.8, "LDA": 8.7, "HSE06": 6.5}, "d33f_pm_per_V": {"r²SCAN+rVV10": -3.6, "r²SCAN": -3.23, "PBEsol": -3.72, "LDA": -4.14, "HSE06": -3.05}, "C11_C22_C33_GPa": {"r²SCAN+rVV10": [372, 386, 386], "r²SCAN": [349, 385, 388], "PBEsol": [352, 368, 368], "LDA": [386, 385, 381], "HSE06": [345, 396, 398]}, "C23_C13_C12_GPa": {"r²SCAN+rVV10": [128, 113, 145], "r²SCAN": [126, 104, 133], "PBEsol": [123, 110, 137], "LDA": [130, 126, 156], "HSE06": [128, 100, 130]}, "C44_C55_C66_GPa": {"r²SCAN+rVV10": [86, 85, 122], "r²SCAN": [84, 79, 117], "PBEsol": [79, 78, 115], "LDA": [84, 86, 124], "HSE06": [87, 78, 117]}, "Hill_bulk_and_shear_moduli_GPa": {"r²SCAN+rVV10": [213, 107], "r²SCAN": [205, 104], "PBEsol": [203, 100], "LDA": [219, 106], "HSE06": [205, 106]}, "gap_eV": {"r²SCAN+rVV10": 2.14, "r²SCAN": 2.18, "PBEsol": 0.76, "LDA": 0.39, "HSE06": 4.45}, "lattice_constants_A": {"r²SCAN+rVV10": [5.242, 5.037, 5.074], "r²SCAN": [5.258, 5.049, 5.088], "PBEsol": [5.235, 5.031, 5.066], "LDA": [5.188, 4.994, 5.023], "HSE06": [5.249, 5.044, 5.082]}, "what_explains_them_in_r²SCAN+rVV10": {"volume_per_cation_site_A3": 33.49, "density_g_per_cm3": 8.064, "by_element": {"Co": {"coordination": 5.5, "bond_A": 2.109, "bader_charge_e": 1.36, "mean_born_charge_e": 2.28, "shift_against_O_pm_per_MV_per_cm": 1.1, "shift_against_O_pm_per_percent_of_strain": -2.43}, "Hf": {"coordination": 6.7, "bond_A": 2.128, "bader_charge_e": 2.73, "mean_born_charge_e": 5.23, "shift_against_O_pm_per_MV_per_cm": 0.77, "shift_against_O_pm_per_percent_of_strain": -0.98}, "Zr": {"coordination": 6.7, "bond_A": 2.143, "bader_charge_e": 2.69, "mean_born_charge_e": 5.31, "shift_against_O_pm_per_MV_per_cm": 0.85, "shift_against_O_pm_per_percent_of_strain": -1.05}, "O": {"coordination": 3.4, "bond_A": 2.134, "bader_charge_e": -1.35, "mean_born_charge_e": -2.63}}, "largest_shear_stress_that_the_held_shape_leaves_GPa": 0.6, "anions'_mean_polar_shift_A": 0.274, "moment_muB": 3.0, "vacancies'_and_guest_anions'_sites": [{"what": "anion vacancy", "bonded_sites": ["Co", "Hf", "Zr"], "nearest_dopant_A": 2.0}], "effective_polar_frequency_per_cm": 306, "ions'_part_of_the_permittivity_33": {"linear": 19.8, "between fields of ±1 MV/cm": 19.8}, "with_the_ions_clamped": {"e33_C_per_m2": 0.61, "C33_GPa": 432}, "ions'_part_of_e33_C_per_m2": {"linear": -1.99, "between strains of ±0.5%": -1.99}}}, "tetragonal (P4₂/nmc)": {"mean_static_permittivity": {"r²SCAN+rVV10": 61.4, "r²SCAN": 70.0, "PBEsol": 68.0, "LDA": 44.8, "HSE06": 65.1}, "static_permittivity's_principal_values": {"r²SCAN+rVV10": [18.9, 77.7, 87.6], "r²SCAN": [19.2, 90.4, 100.6], "PBEsol": [20.2, 84.2, 99.6], "LDA": [20.3, 55.5, 58.6], "HSE06": [19.3, 77.4, 98.6]}, "mean_optical_permittivity": {"r²SCAN+rVV10": 4.92, "r²SCAN": 4.89, "PBEsol": 5.39, "LDA": 5.44, "HSE06": 4.56}, "gap_eV": {"r²SCAN+rVV10": 2.38, "r²SCAN": 2.44, "PBEsol": 1.13, "LDA": 0.76, "HSE06": 4.72}, "lattice_constants_A": {"r²SCAN+rVV10": [5.175, 5.066, 5.065], "r²SCAN": [5.202, 5.079, 5.079], "PBEsol": [5.162, 5.06, 5.059], "LDA": [5.094, 5.018, 5.017], "HSE06": [5.185, 5.071, 5.07]}, "share_of_Hf_and_Zr_with_eight_bonds_of_those_that_vacancies_allow": {"r²SCAN+rVV10": 1.0, "r²SCAN": 0.92, "PBEsol": 1.0, "LDA": 1.0, "HSE06": 0.96}, "no_value": {"r²SCAN+rVV10": "It's unstable against some strain, so nothing that rests on its stiffness is given."}, "what_explains_them_in_r²SCAN+rVV10": {"volume_per_cation_site_A3": 33.2, "density_g_per_cm3": 8.134, "by_element": {"Co": {"coordination": 4.3, "bond_A": 2.048, "bader_charge_e": 1.36, "mean_born_charge_e": 2.3, "shift_against_O_pm_per_MV_per_cm": 5.47}, "Hf": {"coordination": 6.6, "bond_A": 2.134, "bader_charge_e": 2.73, "mean_born_charge_e": 5.28, "shift_against_O_pm_per_MV_per_cm": 3.3}, "Zr": {"coordination": 6.7, "bond_A": 2.154, "bader_charge_e": 2.7, "mean_born_charge_e": 5.39, "shift_against_O_pm_per_MV_per_cm": 3.21}, "O": {"coordination": 3.3, "bond_A": 2.143, "bader_charge_e": -1.36, "mean_born_charge_e": -2.66}}, "anions'_mean_tetragonal_shift_along_a_b_c_A": [0.25, 0.02, 0.01], "moment_muB": 3.0, "vacancies'_and_guest_anions'_sites": [{"what": "anion vacancy", "bonded_sites": ["Co", "Hf", "Hf", "Zr"], "nearest_dopant_A": 2.1}], "effective_polar_frequency_per_cm": 174, "ions'_part_of_the_permittivity_33": {"linear": 76.4, "between fields of ±1 MV/cm": 78.9}}}, "monoclinic (P2₁/c)": {"mean_static_permittivity": {"r²SCAN+rVV10": 18.2, "r²SCAN": 18.6, "PBEsol": 19.2, "LDA": 18.3, "HSE06": 17.9}, "static_permittivity's_principal_values": {"r²SCAN+rVV10": [15.1, 19.2, 20.4], "r²SCAN": [15.6, 19.5, 20.8], "PBEsol": [16.0, 20.1, 21.6], "LDA": [15.1, 19.2, 20.6], "HSE06": [15.3, 18.6, 19.8]}, "mean_optical_permittivity": {"r²SCAN+rVV10": 4.72, "r²SCAN": 4.69, "PBEsol": 5.15, "LDA": 5.19, "HSE06": 4.36}, "Hill_bulk_and_shear_moduli_GPa": {"r²SCAN+rVV10": [186, 94]}, "gap_eV": {"r²SCAN+rVV10": 2.22, "r²SCAN": 2.26, "PBEsol": 0.92, "LDA": 0.55, "HSE06": 4.62}, "lattice_constants_A": {"r²SCAN+rVV10": [5.282, 5.116, 5.194], "r²SCAN": [5.313, 5.138, 5.193], "PBEsol": [5.286, 5.117, 5.182], "LDA": [5.233, 5.072, 5.147], "HSE06": [5.311, 5.142, 5.178]}, "what_explains_them_in_r²SCAN+rVV10": {"angles_deg": [90.0, 90.0, 99.4], "volume_per_cation_site_A3": 34.62, "density_g_per_cm3": 7.8, "by_element": {"Co": {"coordination": 5.6, "bond_A": 2.12, "bader_charge_e": 1.36, "mean_born_charge_e": 2.23, "shift_against_O_pm_per_MV_per_cm": 0.66}, "Hf": {"coordination": 6.7, "bond_A": 2.124, "bader_charge_e": 2.72, "mean_born_charge_e": 5.17, "shift_against_O_pm_per_MV_per_cm": 0.52}, "Zr": {"coordination": 6.6, "bond_A": 2.136, "bader_charge_e": 2.68, "mean_born_charge_e": 5.23, "shift_against_O_pm_per_MV_per_cm": 0.54}, "O": {"coordination": 3.4, "bond_A": 2.131, "bader_charge_e": -1.35, "mean_born_charge_e": -2.6}}, "largest_shear_stress_that_the_held_shape_leaves_GPa": 0.5, "moment_muB": 3.0, "vacancies'_and_guest_anions'_sites": [{"what": "anion vacancy", "bonded_sites": ["Co", "Hf", "Zr"], "nearest_dopant_A": 2.1}], "effective_polar_frequency_per_cm": 348, "ions'_part_of_the_permittivity_33": {"linear": 14.3, "between fields of ±1 MV/cm": 14.4}}}}, "changes": {"from": "Hf0.5Zr0.5O2, stress-free", "the polar phase's mean static permittivity": {"r²SCAN+rVV10": 0.0, "r²SCAN": 0.0, "PBEsol": 0.1, "LDA": 0.3, "HSE06": 0.0, "methods_agree_on_the_sign": "too close to tell"}, "the polar phase's e33, in C/m²": {"r²SCAN+rVV10": 0.14, "r²SCAN": 0.13, "PBEsol": 0.08, "LDA": 0.04, "HSE06": 0.15, "methods_agree_on_the_sign": "yes"}, "the polar phase's d33 with its plane clamped, in pm/V": {"r²SCAN+rVV10": 0.28, "r²SCAN": 0.25, "PBEsol": 0.1, "LDA": 0.02, "HSE06": 0.27, "methods_agree_on_the_sign": "too close to tell"}, "the tetragonal phase's mean static permittivity": {"r²SCAN+rVV10": 1.2, "r²SCAN": -7.3, "PBEsol": 4.6, "LDA": -1.4, "HSE06": 2.2, "methods_agree_on_the_sign": "no"}, "the monoclinic phase's mean static permittivity": {"r²SCAN+rVV10": -0.3, "r²SCAN": -0.2, "PBEsol": -0.2, "LDA": -0.2, "HSE06": -0.2, "methods_agree_on_the_sign": "too close to tell"}}, "r²SCAN+rVV10_structure_of_the_polar_phase": {"cell_A": [[10.483, 0.0, 0.0], [0.0, 10.074, 0.0], [0.0, 0.0, 10.147]], "fractional_positions": {"Co": "0.9707 0.9748 0.9855", "Hf": "0.9832 0.9905 0.5031; 0.0154 0.7616 0.2495; 0.9828 0.4952 0.5030; 0.0151 0.2567 0.7489; 0.7335 0.7599 0.5001; 0.7327 0.2576 0.5007; 0.5166 0.7589 0.7494; 0.5158 0.7605 0.2515; 0.4890 0.4946 0.9982; 0.4835 0.4921 0.4981; 0.5184 0.2593 0.7487; 0.2625 0.9890 0.2518; 0.2309 0.7615 0.0023; 0.2327 0.7595 0.5007; 0.2517 0.2628 0.9882", "Zr": "0.0145 0.7606 0.7535; 0.9861 0.4879 0.9989; 0.0098 0.2640 0.2657; 0.7678 0.9913 0.7510; 0.7717 0.9906 0.2467; 0.7352 0.7588 0.0020; 0.7659 0.4907 0.7515; 0.7653 0.4943 0.2494; 0.7383 0.2535 0.0020; 0.4830 0.9898 0.0012; 0.4833 0.9900 0.5012; 0.5167 0.2578 0.2505; 0.2618 0.9888 0.7551; 0.2653 0.4964 0.7468; 0.2652 0.4935 0.2452; 0.2357 0.2577 0.4995", "O": "0.8633 0.8479 0.8698; 0.8826 0.8540 0.6225; 0.8679 0.8560 0.3756; 0.8783 0.8453 0.1261; 0.9358 0.5856 0.8195; 0.8165 0.5909 0.5695; 0.9339 0.5908 0.3212; 0.8156 0.5843 0.0653; 0.8694 0.3506 0.8754; 0.8832 0.3548 0.6248; 0.8652 0.3573 0.3786; 0.8888 0.3540 0.1278; 0.9330 0.0884 0.8109; 0.8149 0.0889 0.5666; 0.9358 0.0901 0.3245; 0.8353 0.0945 0.0740; 0.6140 0.8940 0.8758; 0.6327 0.8929 0.6253; 0.6165 0.8938 0.3757; 0.6319 0.8959 0.1258; 0.6820 0.6589 0.8187; 0.5662 0.6598 0.5682; 0.6831 0.6615 0.3199; 0.5662 0.6600 0.0735; 0.6179 0.3938 0.8746; 0.6333 0.3939 0.6241; 0.6158 0.3945 0.3755; 0.6368 0.3926 0.1239; 0.6814 0.1589 0.8211; 0.5662 0.1596 0.5707; 0.6855 0.1606 0.3194; 0.5684 0.1566 0.0710; 0.3659 0.8542 0.8764; 0.3815 0.8542 0.6266; 0.3660 0.8540 0.3756; 0.3822 0.8552 0.1262; 0.4352 0.5913 0.8189; 0.3174 0.5907 0.5673; 0.4329 0.5894 0.3170; 0.3155 0.5864 0.0651; 0.3724 0.3593 0.8693; 0.3854 0.3555 0.6219; 0.3645 0.3570 0.3707; 0.3902 0.3568 0.1190; 0.4283 0.0957 0.8252; 0.3150 0.0897 0.5724; 0.4314 0.0896 0.3200; 0.3046 0.0909 0.0717; 0.1160 0.8918 0.8789; 0.1317 0.8949 0.6264; 0.1162 0.8945 0.3784; 0.1342 0.8900 0.1302; 0.1833 0.6603 0.8227; 0.0688 0.6594 0.5718; 0.1846 0.6601 0.3215; 0.0714 0.6491 0.0783; 0.1213 0.3932 0.8746; 0.1334 0.3938 0.6238; 0.1147 0.3989 0.3750; 0.1341 0.3580 0.1213; 0.1787 0.1585 0.8279; 0.0660 0.1609 0.5687; 0.1791 0.1585 0.3173"}}, "notes_on_the_results": {"doubts": ["In LDA the polar phase's gap is under 0.6 eV, where a functional's error in the gap can weigh heavily on the responses.", "In r²SCAN+rVV10 the tetragonal cell would deform if it were wholly free, so its permittivity is only that of a held cell. The other methods weren't tested for that.", "In LDA the monoclinic phase's gap is under 0.6 eV, where a functional's error in the gap can weigh heavily on the responses."]}, "run_times": ["one phase's search with PET-MAD, and its r²SCAN+rVV10 relaxations in our DFT code, 6 runs (95 atoms): 801 to 3,314 s each on 8 vCPUs (AMD EPYC).", "r²SCAN+rVV10 relaxations and responses to fields and strains, for 3 phases, in our DFT code (95 atoms): 15,285 s on 16 vCPUs (AMD EPYC).", "the phases relaxed again in r²SCAN, in our DFT code, with steps from PET-MAD (95 atoms): 379 s on 8 vCPUs (AMD EPYC).", "r²SCAN relaxations and responses to fields and strains, for 3 phases, in our DFT code (95 atoms): 9,101 s on 16 vCPUs (AMD EPYC).", "the phases relaxed again in PBEsol, in our DFT code, with steps from PET-MAD (95 atoms): 333 s on 8 vCPUs (AMD EPYC).", "PBEsol relaxations and responses to fields and strains, for 3 phases, in our DFT code (95 atoms): 2,701 s on 16 vCPUs (AMD EPYC).", "the phases relaxed again in LDA, in our DFT code, with steps from PET-MAD (95 atoms): 226 s on 8 vCPUs (AMD EPYC).", "LDA relaxations and responses to fields and strains, for 3 phases, in our DFT code (95 atoms): 2,798 s on 16 vCPUs (AMD EPYC).", "HSE06 relaxations and responses to fields and strains, for 3 phases, in our DFT code (95 atoms): 1,588 s on one H200."]}